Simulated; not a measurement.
{"formula": "Yb2S3", "space_group": "Ia-3", "property": "orbital make-up of the electronic states", "method": {"name": "r²SCAN+rVV10, with Löwdin's projections of the states", "program": "our DFT code", "known_error": "In our tests on 61 crystals, our DFT code and VASP agreed within 0.05 eV on a centre and 1 point on a share nine times in ten, but another choice of orbitals often changes a share by 10 to 60% of itself, and typically moves a centre by 0.1 eV, or by 0.3 for an early metal's d and 0.7 for a metal's p."}, "notes": ["Our DFT code projects the states on free atoms' orbitals, made orthogonal by Löwdin's method, and our own script averages over energy, so counts and shares are approximate.", "A shell's centre is the mean energy of the middle 80% of its filled states, over all its element's atoms, and its marks are the means around their 10% and 90% points. Its count includes its share of the bonds, so a formally empty shell has one too.", "Energies are from the Fermi level, and states are counted down to −12 eV, or −17 for Yb 5d and S 3p. A shell may have gaps between its marks, so its centre is a mean and needn't be a level. Weight in a distant band can pull a mark far out, and the centre too.", "Densities of states are of both spins, and are converged to about 5%, except beside narrow peaks and in dips. Those at the Fermi level are averaged over about 0.1 eV, so beside a steep edge they take in its tail.", "The rest of the states lies in shells that aren't named, such as most elements' outer s, or in no orbital, as between the atoms. Most metals' empty p shells aren't projected on, so their neighbours' counts and shares take in part of that weight.", "The d shell of Yb is wide enough to take in part of the neighbours' states, so its weight in the filled states and at the Fermi level can be too high.", "These states are calculated without spin–orbit coupling, which would split Yb 4f.", "The remaining notes are on the crystal's structure and ground state.", "r²SCAN binds trivalent Yb too weakly, by about 0.6 eV for each Yb atom beyond its usual error, and divalent YbCl₂ by 0.4, in our tests against measurement. It also puts Yb's filled 4f levels too high, which narrows the gap of a compound of divalent Yb or closes it.", "r²SCAN+rVV10 can give a metal moments that are too large, or that the real one lacks, and can choose the wrong order."], "caution": "The crystal's structure or ground state is in some doubt; see the notes after the results.", "values": {"filled_shells": {"Yb 5d": {"electrons_per_atom": 1.9, "centre_eV": null, "lower_mark_eV": null, "upper_mark_eV": -1.0}, "Yb 4f": {"electrons_per_atom": 13.3, "centre_eV": -1.59, "lower_mark_eV": -2.4, "upper_mark_eV": -0.8}, "S 3p": {"electrons_per_atom": 4.6, "centre_eV": -1.87, "lower_mark_eV": -3.3, "upper_mark_eV": -0.5}}, "states_at_the_fermi_level_per_eV_per_atom": 0.36, "mean_states_per_eV_per_atom_in_ranges_from_the_fermi_level": {"−1.5 to 0 eV": 1.94, "−0.3 to 0 eV": 0.6, "0 to 0.3 eV": 0.99, "0 to 1.5 eV": 0.27}, "shares_at_the_fermi_level_percent": {"Yb 4f": 68, "S 3p": 28, "Yb 5d": 2, "the rest": 1}, "states_at_the_fermi_level_per_eV_per_atom_of_its_element": {"Yb 5d": 0.02, "Yb 4f": 0.61, "S 3p": 0.17}}, "structure": {"cell": {"a": 12.48}, "sites": [["Yb", "8a", 0, 0, 0], ["Yb", "24d", 0.295, 0, 0.25], ["S", "48e", 0.0901, 0.1429, 0.6333]], "relaxed_in": "r²SCAN+rVV10", "starting_structure": "a calculated one from the Materials Project"}, "ground_state": {"method": "r²SCAN+rVV10", "program": "our DFT code", "energy_above_hull_meV_per_atom": 89, "magnetic_order": "ferrimagnetic", "kind_of_order_is_decided_in_this_method": false}, "notes_on_the_results": {"notes": ["Part of Yb 5d lies far down, among the s bands, which pull its lower mark down to −11.7 eV, and can pull its centre too, which comes out at −4.33 eV, so neither is given as a value.", "Within 1.5 eV of the Fermi level the density of states, per eV and atom and averaged over about 0.1 eV, is highest (4.53) at −0.90 eV. It stays above half of that from −1.08 to −0.73 eV. Within 1.5 eV of the Fermi level it is lowest (0.000) at the upper end of that range.", "The remaining notes are on the crystal's structure and ground state.", "Another structure of this formula, one from the Materials Project in space group Pnma, lies 23 meV per atom below the crystal.", "The magnetic order is undecided, since the lowest states are too close to rank with confidence.", "With an open 4f shell on Yb, the crystal may really have a gap: in our tests r²SCAN left none in NaYbS₂, to which HSE06 gave 2.2 eV.", "Spin–orbit coupling takes the ground state's density of states at the Fermi level from 0.36 to 0.44 per eV per atom."]}, "run_times": {"this_property": ["Our DFT code, r²SCAN+rVV10 single point with density of states (40 atoms, 4×4×4 k-mesh, 8×8×8 k-mesh for the density of states, spin-polarised): 3.9 min on 16 vCPUs (AMD EPYC)."]}}